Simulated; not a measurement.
{"formula": "WSi2", "space_group": "P6_222", "property": "point defect", "of": {"defect": "Sb on Si's site"}, "method": {"name": "r²SCAN supercell at one k-point, searched from several starting structures in PBEsol, corrected for its size, and set against HSE06's band edges", "program": "VASP 6.6.1, with our DFT code for the band edges and the permittivity, and pydefect 0.10.1 for the correction", "known_error": "Twenty donors' levels were 0.15 eV from measured ones on average, but the seven deeper than 0.1 eV were 0.4 off and the worst 1.4; formation energies were 0.5 eV off for Schottky and Frenkel pairs, nearly all in halides, and a like calculation of neutral oxygen vacancies was 0.8 eV off."}, "notes": ["Charges from +1 to −1 were calculated, in a supercell of 72 atoms whose images lie 10.3 Å apart. There, at one mean-value k-point, away from Γ, VASP relaxed eight defect structures with PBEsol, and then, with r²SCAN, the best at each charge that the defect held. A relaxation stops, often at its first step in the second functional, once it is predicted to gain under 4 meV more in the first or 8 meV in the second, and that gain is counted. One that runs out of steps may have up to 50 meV left. The size correction (after Kumagai and Oba) uses a static permittivity of 48 to 52 by axis.", "A DX centre isn't ruled out, since the search has missed that deep state of charge −1 in other such donors. Only the nearest neighbours are listed, so longer bonds may be left out.", "The remaining notes are on the crystal's structure and ground state.", "A real form can lie above another if it is made at high pressure or temperature. DFT can also misrank two forms, as r²SCAN puts rutile above anatase, and hcp Co above bcc.", "In an intermetallic compound, boride, carbide or silicide of a transition metal, the gap in r²SCAN can be too wide as well as too narrow."], "caution": "Some of these results are doubtful; see the notes after them.", "values": {"host_band_gap_eV": 0.44, "stable_charges": [1, 0], "transition_levels": [{"charges": "+1/0", "above_valence_band_eV": 0.44, "below_conduction_band_eV": 0.0, "kind": "shallow donor"}], "formation_energy_with_fermi_level_at_valence_band_top_eV": {"+1": 3.12, "0": 3.56}, "formation_energy_with_fermi_level_in_mid_gap_eV": 3.34, "growth_for_these_energies": {"favours_the_defect": "most", "chemical_potentials_from_elements_at_0_K_eV": {"Sb": 0.0, "Si": -0.13}, "in_equilibrium_with": ["elemental Sb", "solid W₃Si₄ from Alexandria"]}}, "structure": {"cell": {"a": 4.58, "c": 6.609}, "sites": [["W", "3c", 0.5, 0, 0], ["Si", "6i", 0.1636, 0.3272, 0]], "relaxed_in": "r²SCAN", "starting_structure": "a calculated one from the Materials Project"}, "ground_state": {"method": "r²SCAN", "program": "our DFT code", "energy_above_hull_meV_per_atom": 72, "magnetic_order": "none"}, "notes_on_the_results": {"notes": ["Aligned by the mean electrostatic potential, HSE06's valence-band top lies 0.16 eV below r²SCAN's, and its conduction-band bottom 0.13 eV above r²SCAN's, whose gap is 0.15 eV with the supercell's settings. These values leave out spin–orbit coupling, which narrows the ground state's gap by 0.02 eV. Unless it is said below, a deep level stays put while those edges move, so its depth changes by that edge's shift.", "The level (+1/0) is shallow: no deeper state of its electron was found by a search that began in PBEsol, and a hydrogen-like model with a calculated band mass of 0.38 free-electron masses binds it by under 0.01 eV.", "At a charge of +1, it has 5 W at 2.64 to 2.73 Å and 7 Si at 2.68 to 3.16 Å, where Si had 7 Si at 2.56 to 3.15 Å and 5 W at 2.58 to 2.67 Å.", "With the Fermi level at the valence-band top, the formation energy is 4.51 eV at a charge of −1. By these runs that charge is never stable, and in a larger cell the defect may not keep it.", "The remaining notes are on the crystal's structure and ground state.", "The crystal lies 72 meV per atom above another structure of this formula, a measured one (COD 1532195) in space group I4/mmm."]}, "run_times": {"this_property": ["Our DFT code, r²SCAN single point (9 atoms, 100 k-points): 5 s on 4 vCPUs (AMD EPYC).", "Our DFT code, HSE06 single point with band energies (9 atoms, 144 k-points, bands at 3 k-points): 39 s on 16 vCPUs (AMD EPYC).", "Our DFT code, r²SCAN single point with band energies (9 atoms, 245 k-points, bands at 4 k-points): 7 s on 4 vCPUs (AMD EPYC).", "Our DFT code, r²SCAN DFPT Γ-point phonons, permittivity and Born charges with their ground state (9 atoms, 245 k-points, 700-point k-mesh for the density and further k-points of its own for the field's response): 25 s on 16 vCPUs (AMD EPYC).", "pydefect, finite-size charge corrections, 8 runs: 2 to 3 s each on 4 vCPUs (Intel Xeon), summing to 17 s.", "Its runs, timed or not, include those on the perfect crystal, and any on an element, but not those behind its hull of competing phases."]}}